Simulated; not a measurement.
{"formula": "MoTeO6", "space_group": "R-3", "property": "refractive index and optical absorption", "method": {"name": "r²SCAN by independent particles, moved to HSE06's gap, without excitons, local fields, phonons or spin–orbit coupling", "program": "dft", "known_error": "In our tests on 54 crystals with direct gaps over 1.2 eV, it missed the refractive index measured below the gap by 3% on average, while Abbe numbers were about a quarter too high, and absorption near the edge was often only half the measured."}, "notes": ["If p, d or f levels of Te form a band edge, spin–orbit coupling mixes them, which can brighten a weak or forbidden transition, though not one that parity forbids.", "The onsets share the error of HSE06's gap. In our tests on 25 oxides of early transition metals to which it gave 2 to 4 eV, HSE06 missed the measured gap, mostly an edge of absorption, by 0.4 eV on average, and was usually too wide.", "Coordinates of k are in the reciprocal axes of the conventional cell.", "The remaining notes are on the crystal's structure and ground state.", "The gap in r²SCAN is typically 20 to 30% too narrow, by our tests."], "values": {"refractive_index_at_long_wavelengths": 2.45, "electronic_permittivity": 6.0, "refractive_index_at_589_nm": 2.63, "refractive_index_at_589_nm_by_polarisation": {"across c": 2.61, "along c": 2.67}, "birefringence_at_long_wavelengths": 0.038, "birefringence_at_589_nm": 0.053, "abbe_number": 9.7, "onset_of_direct_absorption_at_1_per_μm_eV": 3.38, "onset_above_band_gap_eV": 0.51, "onset_of_direct_absorption_at_10_per_μm_eV": 3.49, "direct_absorption_at_589_nm_per_μm": 0, "efficiency_of_an_ideal_solar_cell_0.5_μm_thick_by_direct_absorption_percent": 1.5}, "structure": {"cell": {"a": 5.05, "c": 13.12}, "sites": [["Mo", "3a", 0, 0, 0], ["Te", "3b", 0, 0, 0.5], ["O", "18f", -0.0002, 0.3927, 0.2506]], "relaxed_in": "r²SCAN", "starting_structure": "a calculated one from the Alexandria database"}, "ground_state": {"method": "r²SCAN", "program": "dft", "energy_above_hull_meV_per_atom": 56, "magnetic_order": "none"}, "notes_on_the_results": {"notes": ["Every transition is moved up by 0.89 eV, which makes the least direct gap 3.38 eV, as in HSE06. The band gap in HSE06 is 2.88 eV, and without phonons nothing is absorbed between the two.", "The transition across r²SCAN's least direct gap, at a point near k = (0.02, 0.49, 0.73), is weak: its Kane energy 2|p|²/m is 0.27 eV, as a mean over polarisations (0.08 across c and 0.66 along c). The first transition at that point whose mean Kane energy is 1 eV or more lies 1.17 eV higher.", "Up to 10 eV, the mean ε₂, smoothed, has peaks of 15 at 4.5 eV, 4.6 at 6.4 eV and 3.8 at 8.5 eV.", "Sunlight (AM1.5G) offers 2.6 mA/cm² above the band gap of 2.88 eV, of which a film 500 nm thick on a mirror, with no reflection at its front, absorbs 0.6 by direct transitions. With only the radiative loss of a perfect absorber with that gap, a film's efficiency would be 1.5%. With so indirect a gap a real film also absorbs with a phonon's help, as silicon does, and could be far more efficient."]}, "run_times": {"this_property": ["HSE06 single point with band energies (8 atoms, 98 k-points, bands at 3 k-points): 14 s on 16 vCPUs (AMD EPYC).", "r²SCAN single point with independent-particle optics, 2 runs (8 atoms, 6×6×6 k-mesh): 7 s (1 k-point for the optics, 17 empty bands) and 5.2 min (28 empty bands) on 4 vCPUs (AMD EPYC).", "Together these used 25 vCPU-minutes."]}}